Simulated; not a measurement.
{"formula": "La3Mg3Zn8", "space_group": "Immm", "property": "Bader charges", "method": {"name": "r²SCAN, with Bader's analysis of the density", "program": "our DFT code", "known_error": "In our tests on over 100 crystals, our DFT code's and VASP's mean charges of an element differed by 0.01 e in the median, and by about 0.3 e at most, in perchlorates, where our DFT code's match a calculation with all the electrons."}, "notes": ["Sites are numbered by element in the order of the structure's list, and are given only where an element's atoms differ by 0.05 e or more.", "A Bader charge is not an oxidation state: in a salt it's usually smaller, and in an alloy it also counts how the atoms share the space.", "Our own script averages the atoms' charges, and gives any maximum of the density on a bond between two like atoms of a non-metal or metalloid to those atoms.", "Electrons between the atoms, as in an electride, count as an atom's unless the density has a maximum there."], "caution": "Some of these results are doubtful; see the notes after them.", "values": {"mean_charges_e": {"La": 1.34, "Mg": null, "Zn": -0.86}, "charges_of_unlike_sites_e": {"La1": 1.38, "La2": 1.32, "Zn1": -0.97, "Zn2": -0.76}, "mean_basin_volumes_Å3": {"La": 24.0, "Mg": 10.5, "Zn": 23.3}, "electrons_outside_the_atoms_per_formula_unit": null}, "structure": {"cell": {"a": 4.589, "b": 9.156, "c": 14.001}, "sites": [["La", "2a", 0, 0, 0], ["La", "4i", 0, 0, 0.2959], ["Mg", "2d", 0.5, 0, 0.5], ["Mg", "4h", 0, 0.2033, 0.5], ["Zn", "8l", 0, 0.2718, 0.1467], ["Zn", "8l", 0, 0.3629, 0.3361]], "relaxed_in": "r²SCAN", "starting_structure": "a calculated one from the Alexandria database"}, "ground_state": {"method": "r²SCAN", "program": "our DFT code", "energy_above_hull_meV_per_atom": 6, "magnetic_order": "none"}, "notes_on_the_results": {"notes": ["The density has maxima away from the nuclei, whose 0.45 electrons per formula unit belong to no atom.", "Some are so faint that a small change of the density could remove them. Mg has +1.11 e with them and about +0.96 without, so its charge is not settled."]}, "run_times": {"this_property": ["Our DFT code, r²SCAN single point with Bader charges (14 atoms, 324 k-points): 19 s on 16 vCPUs (AMD EPYC)."]}}